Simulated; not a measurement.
{"formula": "Ru2I5Br", "space_group": "Amm2", "property": "plasma frequency and Fermi velocity", "method": {"name": "r²SCAN+rVV10", "program": "The DFT code and BoltzTraP2 26.3.1", "known_error": "In our tests on 28 metals, its plasma frequencies missed the measured ones by 13% in the median and were mostly too high, most of all in the magnets Fe and FeSn, at 1.7 and 2.6 times the measured."}, "notes": ["BoltzTraP2 interpolated the bands from 348 irreducible k-points. The sums over the Fermi surface are at 300 K, without spin–orbit coupling. The plasma frequency is Drude's, unscreened. All electrons are taken to have one mean free path λ, which isn't calculated. Correlations that make electrons heavier are left out.", "The remaining notes are on the crystal's structure and ground state.", "The ground state's two gaps alone don't show whether spin–orbit coupling has inverted the bands."], "caution": "Some of these results are doubtful; see the notes after them.", "structure": {"cell": {"a": 6.149, "b": 12.091, "c": 6.877}, "sites": [["Ru", "4c", 0.2778, 0, 0], ["I", "2a", 0, 0, 0.3046], ["I", "4d", 0, 0.1513, 0.8413], ["I", "4e", 0.5, 0.1611, 0.1673], ["Br", "2b", 0.5, 0, 0.6962]], "relaxed_in": "r²SCAN+rVV10", "starting_structure": "a calculated one from the Open Quantum Materials Database"}, "values": {"plasma_frequency_eV": 0.33, "rms_fermi_velocity_1e5_m_per_s": 1.13, "resistivity_times_mean_free_path_1e-16_ohm_m2": 625, "lowest_plasma_frequency_eV": 0.32, "highest_plasma_frequency_eV": 0.34, "resistivity_times_mean_free_path_along_best_axis_1e-16_ohm_m2": 578, "resistivity_times_mean_free_path_along_worst_axis_1e-16_ohm_m2": 719}, "ground_state": {"method": "r²SCAN+rVV10", "program": "dft", "energy_above_hull_meV_per_atom": 6, "magnetic_order": "none"}, "notes_on_the_results": {"notes": ["The plasma frequency is 0.34 eV along b, 0.32 along c and 0.32 along a, with a root mean square of 0.33. On their own k-mesh, these sums have 0.10 states per eV and atom at the Fermi level.", "The resistivity times λ is 578 × 10⁻¹⁶ Ω m² along b, 597 along c and 719 along a, with a harmonic mean of 625.", "In this method it has few carriers, whose number rests on a slight overlap of the bands, so these figures are only rough.", "The remaining notes are on the crystal's structure and ground state.", "The ground state's bands, in r²SCAN+rVV10, touch or overlap only slightly, and that functional can close a real gap."]}, "run_times": {"this_property": ["r²SCAN+rVV10 single point with band energies, 5 runs (8 atoms, 200 k-points): from 19 s (bands at 60 k-points) to 62 s (bands at 320 k-points) on 16 vCPUs, summing to 2.8 min.", "BoltzTraP2, band interpolation and Boltzmann transport, 3 runs (8 atoms, 5 bands): from 3 s (60 irreducible k-points) to 3 s (348 irreducible k-points) on 4 vCPUs (AMD EPYC), summing to 9 s.", "Together these used 45 vCPU-minutes."]}}